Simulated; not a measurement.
{"formula": "CuIn3P2Te2", "space_group": "P-4m2", "property": "doping limits", "method": {"name": "r²SCAN+rVV10 supercells of the charged native defects, at one k-point, corrected for their size, and set against HSE06's band edges", "program": "VASP 6.6.1, with our DFT code for the band edges and the permittivity, and pydefect 0.10.1 for the correction", "known_error": "Where two crystals' limits differed by 0.75 eV or more, the one with the lower value had reached the higher measured carrier density in 26 of 26 p-type pairs, mostly against three oxides, and 36 of 47 n-type ones, and in wide gaps the limits can be too hopeful by 0.7 eV or more."}, "notes": ["The limits are from vacancies of Cu, In, P and Te; interstitial Cu, In, P and Te; the antisites P on Cu, P on In, Te on P, Te on Cu, Te on In, Cu on P, Cu on Te, In on Te, In on Cu, P on Te, Cu on In and In on P. Net charges are in brackets, with any spin. With its electrons paired, each is taken at its usual charges, or, if it has none, at growing charges of both signs, up to one that is too great for it, and beyond 4 only as far as its ions' full charges lead. Unpaired electrons are tried where one of those states has a level for them. A listed state needn't be the defect's stable one anywhere in the gap, and at a high charge may include carriers that the host traps beside it. The supercell has 48 atoms, and its images lie 9.5 Å apart. There, at one mean-value k-point, away from Γ, VASP relaxed 99 defect structures with PBEsol, and then, with r²SCAN+rVV10, each defect's best at each charge that it held. A relaxation stops, often at its first step in the second functional, once it is predicted to gain under 4 meV more in the first or 8 meV in the second, and that gain is counted. One that runs out of steps may have up to 50 meV left. The size correction (after Kumagai and Oba) uses a static permittivity of 12.0 to 12.2 by axis, from our DFT code's perturbation theory with r²SCAN. That functional gives this crystal a direct gap of only 0.32 eV, so the permittivity is a rough one, from a coarse k-mesh that avoids the points of high symmetry.", "A limit is the Fermi level at which the first of these native defects costs nothing, and says nothing of whether a dopant dissolves or is shallow.", "The remaining notes are on the crystal's structure and ground state.", "The ground state's two gaps alone don't show whether spin–orbit coupling has inverted the bands.", "r²SCAN+rVV10 puts Cu's and Ag's filled d levels too high, so such a compound's gap is typically 0.6 to 1.1 eV too narrow, and can close.", "With spin–orbit coupling a gap in r²SCAN+rVV10 is usually too narrow, unless the bands are inverted, so it needn't be nearer the real one than the gap without."], "caution": "Some of these results are doubtful; see the notes after them.", "values": {"host_band_gap_eV": 0.8, "p_type_limit_above_valence_band_eV": 0.02, "n_type_limit_below_conduction_band_eV": 0.11, "growth_for_these_limits": "the only one that competing phases leave"}, "structure": {"cell": {"a": 4.262, "c": 12.137}, "sites": [["Cu", "1a", 0, 0, 0], ["In", "1d", 0, 0, 0.5], ["In", "2f", 0.5, 0.5, 0.2639], ["P", "2g", 0, 0.5, 0.3817], ["Te", "2g", 0, 0.5, 0.8845]], "relaxed_in": "r²SCAN+rVV10", "starting_structure": "a calculated one, made by putting other elements into a structure from the Materials Project or the Crystallography Open Database and relaxing it with the learned potential PET-OMat"}, "ground_state": {"method": "r²SCAN+rVV10", "program": "our DFT code", "energy_above_hull_meV_per_atom": 12, "magnetic_order": "none"}, "notes_on_the_results": {"notes": ["Aligned by the mean electrostatic potential, HSE06's valence-band top lies 0.38 eV below r²SCAN+rVV10's, and its conduction-band bottom 0.11 eV above r²SCAN+rVV10's, whose gap is 0.31 eV with the supercell's settings. These values leave out spin–orbit coupling, which narrows the ground state's gap by 0.12 eV. The chemical potentials are bounded by the crystal's competing phases, calculated in our DFT code with r²SCAN+rVV10 at 0 K. Any lower form of its own formula is ignored. These energies put the crystal 12 meV per atom above its competing phases of other formulas, which is within the functional's error, so it is taken as level with them, which narrows the chemical potentials' range or fixes them.", "p-type limit: 0.02 eV, counted from the valence-band top into the gap. With the Fermi level there, In on Cu (2+) costs nothing. By HSE06's edges that is too near the edge to tell whether p-type doping is hindered. This is with chemical potentials, counted from the elements at 0 K, of −0.07 eV for Cu, −0.48 eV for In, −0.22 eV for P and −0.40 eV for Te, in equilibrium with solid Cu₂P from Alexandria, solid InP from the Materials Project, solid InTe (structure by analogy) and solid CuIn₅Te₈ from the Materials Project. The limit depends on how stable solid Cu₂P and solid InTe really are, for which only a predicted structure was used.", "In that growth, with the Fermi level at the valence-band top, the formation energies, in the order in which the donors would pin it, are −0.04 eV for In on Cu (2+), 0.04 eV for Te on P (+), 2.43 eV for interstitial P (3+), 2.71 eV for Te on Cu (3+), 0.91 eV for interstitial Cu (+), 1.95 eV for P on Cu (2+), 2.13 eV for interstitial P (2+, spin 1/2), 2.29 eV for the Te vacancy (2+), 1.25 eV for In on Te (+), 2.57 eV for P on In (2+), 2.20 eV for Te on In (+), 2.21 eV for P on Cu (+, spin 1/2), 2.24 eV for P on In (+, spin 1/2), 2.34 eV for interstitial In (+), 2.34 eV for interstitial P (+), 4.97 eV for Cu on P (2+), 2.78 eV for Cu on Te (+), 2.82 eV for Te on Cu (+), 2.85 eV for the P vacancy (+) and 4.55 eV for Cu on P (+, spin 1/2). Where a defect costs more at a greater charge, by these energies it never takes that charge with the Fermi level in the gap. In on Cu (2+) has 4 Te at 2.76 Å, where Cu had 4 Te at 2.55 Å.", "n-type limit: 0.11 eV, counted from the conduction-band bottom into the gap. With the Fermi level there, the Cu vacancy (−) costs nothing. By HSE06's edges that is too near the edge to tell whether n-type doping is hindered. This is in the same growth. The limit depends on how stable solid Cu₂P and solid InTe really are, for which only a predicted structure was used.", "In that growth, with the Fermi level at the conduction-band bottom, the formation energies, in the order in which the acceptors would pin it, are −0.11 eV for the Cu vacancy (−), 0.06 eV for Cu on In (2−), 0.06 eV for P on Te (−), 1.69 eV for the In vacancy (3−), 2.71 eV for the P vacancy (3−), 3.74 eV for the P vacancy (4−, spin 1/2), 2.11 eV for the Te vacancy (2−), 4.29 eV for Cu on P (4−), 3.40 eV for Cu on P (3−, spin 1/2), 2.29 eV for In on P (2−), 3.83 eV for Cu on Te (3−), 2.79 eV for Cu on P (2−), 2.85 eV for the P vacancy (2−, spin 1/2), 4.54 eV for interstitial P (3−), 3.06 eV for Cu on Te (2−, spin 1/2), 1.81 eV for In on Te (−), 2.15 eV for interstitial P (−), 4.35 eV for interstitial Te (2−), 2.23 eV for the P vacancy (−), 2.46 eV for Cu on Te (−), 2.58 eV for the Te vacancy (−, spin 1/2) and 3.03 eV for Cu on P (−, spin 1/2). Where a defect costs more at a greater charge, by these energies it never takes that charge with the Fermi level in the gap. Around the Cu vacancy (−), its 4 nearest Te (at first 2.55 Å away) move about 0.1 Å inwards.", "The P vacancy (3+), the P vacancy (2+), the Te vacancy (+), interstitial In (3+), interstitial In (2+), P on Cu (4+), P on Cu (3+), Te on Cu (2+), Te on In (3+), Te on In (2+), Cu on P (4+), Cu on P (3+), Cu on Te (3+), Cu on Te (2+), In on Te (3+) and In on Te (2+) are left out, since each doesn't hold that charge here, and takes electrons from the valence band or from distant atoms. Interstitial P (2−), interstitial Te (−), In on Te (3−) and In on Te (2−) are left out, since each doesn't hold that charge here, and gives electrons to the conduction band or to distant atoms. Whether a defect holds a charge was tested only in PBEsol or r²SCAN, so a state that is left out might be held with the Fermi level between r²SCAN's band edge and HSE06's. The p-type limit lies beyond r²SCAN's own band edge, so such a state could pin the Fermi level sooner. A hole or an electron in a wide orbital that is made of a band's own states is taken to move with that band's edge from r²SCAN to HSE06. The formation energies above include that change, which is 0.77 eV for the P vacancy (+), 0.77 eV for P on In (2+), 0.38 eV for P on In (+, spin 1/2), 0.77 eV for Te on Cu (+), 2.31 eV for Cu on P (2+), 1.92 eV for Cu on P (+, spin 1/2), 0.77 eV for Cu on Te (+), 0.38 eV for the P vacancy (2−, spin 1/2), 0.38 eV for the Te vacancy (−, spin 1/2), 0.22 eV for interstitial Te (2−) and 0.38 eV for Cu on P (−, spin 1/2)."]}, "run_times": {"this_property": ["Our DFT code, r²SCAN single point, 2 runs (8 atoms): 10 s (50 k-points) and 14 s (243 k-points) on 4 vCPUs (AMD EPYC).", "Our DFT code, r²SCAN single point with band energies, 4 runs (8 atoms): from 10 s (147 k-points, bands at 4 k-points) to 25 s (100 k-points, bands at 78 k-points) on 4 vCPUs (AMD EPYC), summing to 58 s.", "Our DFT code, HSE06 single point with band energies (8 atoms, 147 k-points, bands at 3 k-points): 2.2 min on 16 vCPUs (AMD EPYC).", "Our DFT code, HSE06 single point (8 atoms, 147 k-points): 69 s on 16 vCPUs (AMD EPYC).", "Our DFT code, r²SCAN DFPT permittivity and Born charges with their ground state (8 atoms, 36 k-points): 4.1 min on 4 vCPUs (AMD EPYC).", "Our DFT code, r²SCAN DFPT Γ-point phonons with their ground state (8 atoms, 36 k-points): 12 min on 4 vCPUs (AMD EPYC).", "pydefect, finite-size charge corrections, 143 runs: 2 to 4 s each on 4 vCPUs, summing to 5.4 min.", "Its runs, timed or not, include those on the perfect crystal, and any on an element, but not those behind its hull of competing phases."]}}